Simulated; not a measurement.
{"material": "amorphous SiO₂/largely crystalline HfO₂ with an oxide layer of 75% Nb and 25% Ca", "family": "dipole layers between amorphous silica and largely crystalline hafnia", "design": {"dopant": "Ca", "codopant": "Nb", "share": 75}, "added_cations_1e14_per_cm2": {"Ca": 1.81, "Nb": 5.44}, "method": "Learned potentials made this structure. NEP89 quenched the two films, and PET-MAD relaxed them, and then, with every mass set to 25 u, melted the middle of the stack at 5000 K, held it at 3200 K for 4.5 ps, cooled it to 1400 K in 9 ps and then to 100 K, and relaxed it. r²SCAN at 500 eV (PAW, Γ point, dipole correction) then relaxed it for up to 12 steps, towards 0.12 eV/Å. Atoms tagged 0 stayed where the potentials put them, and those tagged 2 moved as one body. The undoped stacks' and crystalline oxides' values were calculated beforehand in the DFT code, with the same PAW files. A threshold shift is the vacuum step of a blank, which is the same stack with a layer of HfO₂, less this stack's.", "check_against_measurements": "This method missed its check: for six elements, differences between mean shifts were 0.32 V off, where 0.25 was allowed and predicting no change gives 0.44. That supports a large change's direction, and not its size. The other quantities are unchecked. No measured shift was compared for Ca. No measured shift was compared for Nb.", "limits": "There is no silicon channel, gate metal or fixed charge, and the layer was put at the interface by hand. The potentials have no explicit long-range electrostatics. PET-MAD's energies favour large dipoles more than r²SCAN's do, so it probably exaggerates differences between layers. The slab's free faces can set its gap. The melt's height is fixed by an assumed volume for each oxide, which the added thickness mostly repeats.", "note": "This is one small glass. Its step scatters from glass to glass by 0.6 to 1.2 V, depending on the layer, so only the mean of many is a prediction. A state's shares are as the DFT code divides it among the atoms, and another division would give other shares.", "zero_of_the_shifts": "The blank only adds HfO₂ to HfO₂, which should shift nothing, yet its vacuum step lies 0.26 ± 0.05 V from that of the stack with no layer, for an unknown cause. So the zero of these shifts is unsure by about that much, and those from the blank were mostly more negative than the measured ones.", "threshold_shift_of_all_cells_V": {"mean": -0.289, "standard_error": 0.073, "cells": 126, "mean_from_the_stack_with_no_layer": -0.029}, "r2SCAN": {"vacuum_step_hafnia_less_silica_eV": -0.871, "slab_gap_eV": 3.18, "highest_filled_state_shares": {"O": 0.95, "Si": 0.0, "Hf": 0.05, "Ca": 0.0, "Nb": 0.0}, "lowest_empty_state_shares": {"O": 0.32, "Si": 0.0, "Hf": 0.02, "Ca": 0.0, "Nb": 0.66}, "threshold_shift_V": -0.419, "largest_force_left_eV_per_angstrom": 0.094, "dopants": {"Ca": {"effective_coordination_number": 4.19, "oxygen_bond_angstrom": 2.301, "share_of_its_oxygens_on_Si": 0.0, "share_of_its_oxygens_on_Hf": 0.62}, "Nb": {"effective_coordination_number": 4.36, "oxygen_bond_angstrom": 1.91, "share_of_its_oxygens_on_Si": 0.0, "share_of_its_oxygens_on_Hf": 0.45}}, "Si_O_Si_bridges": 48, "oxygens_on_one_Si": 0, "O_O_bonds": 0}, "structure_from_the_learned_potentials": {"cell_angstrom": [10.5, 10.5, 30.0], "elements": "O Si O Si O O O Si Si Si Si O O O O O O O Si O O O O O O O O Si Si O O O Si Si Si Si O O O O O Si O Si Si O O Si O O O Si Si Si O O Si O O O O O O O O O O Si Si O O Si O O O Hf Hf O O O O Hf Hf O O Hf O O O Hf Hf O Hf O O O O O O Hf Hf Hf O Hf Hf O O O O O O O O O Hf Hf Hf O O O O Hf Hf O O O Hf O O Hf O Hf Hf O Hf O O O O Hf O O O O Ca O Nb O Nb Nb O Nb O O O O O O O O Ca Nb O O O O Nb O O", "tags": "0001110010001000011100110010001011000011000011100001111111001111101111101221112211222212211111211122221112111111111222212222221111212121221222221111111111111111111111111", "positions_angstrom": [[5.39, 8.342, 6.015], [2.246, 3.444, 6.099], [2.34, 6.485, 8.083], [2.382, 8.958, 11.727], [9.055, 5.296, 10.828], [6.225, 9.284, 12.846], [1.194, 2.421, 5.381], [0.856, 8.887, 6.597], [7.729, 4.584, 10.249], [4.861, 2.137, 6.713], [2.404, 6.354, 6.454], [0.125, 1.775, 7.706], [9.759, 9.42, 10.45], [1.341, 10.381, 6.16], [5.27, 7.155, 8.33], [6.27, 3.005, 6.725], [5.158, 4.375, 8.574], [3.104, 3.826, 9.98], [1.73, 1.346, 11.386], [5.628, 6.74, 12.821], [3.773, 2.955, 5.806], [7.704, 4.504, 8.609], [7.815, 5.274, 14.969], [3.872, 4.96, 12.128], [3.962, 6.274, 6.085], [1.108, 8.76, 8.195], [2.392, 8.073, 10.352], [6.443, 4.4, 7.578], [5.823, 9.786, 6.629], [7.312, 9.922, 6.04], [7.392, 10.403, 10.622], [1.628, 7.661, 5.859], [5.463, 5.259, 12.212], [6.437, 2.649, 11.795], [0.986, 2.712, 8.686], [5.941, 8.342, 9.186], [6.418, 5.698, 6.586], [5.719, 9.681, 8.257], [2.691, 0.041, 11.456], [0.872, 8.877, 12.365], [4.353, 1.982, 8.265], [0.433, 1.247, 6.203], [5.031, 0.62, 6.155], [8.786, 10.09, 6.592], [10.168, 9.898, 11.961], [5.263, 8.333, 10.634], [3.618, 8.416, 12.633], [1.553, 7.498, 9.096], [9.752, 8.802, 6.33], [9.444, 0.815, 5.741], [1.853, 4.984, 5.764], [2.633, 4.118, 11.509], [0.09, 5.192, 10.32], [5.178, 8.197, 12.247], [2.338, 2.649, 12.174], [5.141, 2.429, 15.66], [7.289, 10.352, 12.253], [5.214, 2.578, 10.721], [0.121, 3.906, 9.334], [8.699, 10.322, 8.208], [7.571, 8.196, 9.327], [6.37, 5.302, 10.842], [6.088, 3.86, 12.941], [0.31, 6.622, 9.621], [1.542, 1.72, 9.828], [2.088, 3.343, 7.698], [1.246, 4.968, 11.453], [8.394, 9.586, 9.605], [4.45, 3.162, 9.382], [7.724, 3.095, 10.926], [6.732, 1.328, 12.653], [5.295, 6.881, 6.729], [3.466, 7.517, 20.76], [7.723, 0.536, 24.615], [7.395, 9.286, 22.801], [4.568, 5.814, 20.492], [7.154, 0.561, 19.171], [0.738, 7.566, 20.932], [10.164, 0.541, 24.564], [4.866, 9.293, 22.605], [0.722, 0.532, 20.935], [2.004, 4.074, 19.244], [1.033, 4.036, 23.09], [2.472, 4.035, 24.617], [4.913, 7.541, 24.563], [8.869, 5.787, 24.19], [6.01, 2.278, 19.011], [7.723, 4.036, 24.619], [2.146, 2.286, 22.802], [9.872, 2.268, 20.44], [7.207, 7.489, 19.281], [1.975, 9.669, 14.813], [7.173, 4.043, 19.195], [5.998, 0.546, 20.916], [2.473, 0.536, 24.616], [9.873, 8.732, 15.723], [2.096, 0.371, 17.222], [3.23, 9.296, 19.053], [7.395, 2.288, 22.803], [3.618, 5.786, 24.191], [3.618, 9.285, 24.19], [6.283, 4.038, 23.091], [9.943, 0.347, 16.87], [9.869, 5.773, 20.455], [9.909, 9.283, 20.495], [2.145, 9.286, 22.802], [3.25, 2.301, 18.844], [5.999, 7.534, 20.963], [5.033, 5.156, 15.285], [0.724, 4.038, 20.935], [0.756, 5.806, 19.039], [5.988, 4.039, 20.918], [6.971, 4.291, 17.13], [0.733, 2.317, 18.989], [4.586, 2.302, 20.483], [1.032, 0.537, 23.091], [8.869, 2.287, 24.192], [10.164, 4.042, 24.56], [10.118, 2.294, 22.606], [8.709, 7.541, 20.65], [7.724, 7.536, 24.616], [1.033, 7.537, 23.088], [8.868, 9.286, 24.191], [2.473, 7.535, 24.614], [10.117, 9.296, 22.604], [10.116, 5.795, 22.605], [4.609, 9.293, 20.51], [8.694, 0.532, 20.538], [6.058, 9.249, 19.04], [2.043, 7.574, 19.224], [2.145, 5.785, 22.802], [2.053, 0.532, 19.262], [6.282, 7.537, 23.09], [3.45, 4.062, 20.686], [6.282, 0.536, 23.09], [3.487, 0.589, 20.757], [7.396, 5.786, 22.804], [10.164, 7.542, 24.561], [3.272, 5.862, 18.817], [3.618, 2.286, 24.192], [4.868, 2.292, 22.608], [4.913, 4.041, 24.563], [4.914, 0.538, 24.562], [4.866, 5.795, 22.606], [3.368, 6.115, 16.352], [1.987, 5.067, 14.64], [6.228, 3.828, 15.372], [10.223, 6.086, 15.942], [8.522, 9.341, 16.859], [9.252, 2.163, 16.668], [8.589, 9.221, 18.762], [8.494, 5.721, 16.573], [8.022, 2.406, 15.41], [0.403, 2.584, 15.539], [8.714, 3.985, 20.547], [8.775, 9.964, 12.82], [8.499, 2.207, 18.596], [9.575, 4.049, 17.097], [2.012, 7.824, 17.072], [0.285, 0.906, 11.985], [3.108, 2.122, 16.441], [0.791, 4.439, 15.797], [7.652, 7.528, 16.997], [2.119, 4.185, 17.118], [0.712, 9.289, 18.981], [5.987, 5.829, 19.051], [1.196, 9.412, 16.324], [8.473, 5.805, 18.788], [7.308, 0.227, 16.974]]}, "structure_after_r2SCAN": {"cell_angstrom": [10.5, 10.5, 30.0], "elements": "O Si O Si O O O Si Si Si Si O O O O O O O Si O O O O O O O O Si Si O O O Si Si Si Si O O O O O Si O Si Si O O Si O O O Si Si Si O O Si O O O O O O O O O O Si Si O O Si O O O Hf Hf O O O O Hf Hf O O Hf O O O Hf Hf O Hf O O O O O O Hf Hf Hf O Hf Hf O O O O O O O O O Hf Hf Hf O O O O Hf Hf O O O Hf O O Hf O Hf Hf O Hf O O O O Hf O O O O Ca O Nb O Nb Nb O Nb O O O O O O O O Ca Nb O O O O Nb O O", "tags": "0001110010001000011100110010001011000011000011100001111111001111101111101221112211222212211111211122221112111111111222212222221111212121221222221111111111111111111111111", "positions_angstrom": [[5.39, 8.342, 6.015], [2.246, 3.444, 6.099], [2.34, 6.485, 8.083], [2.366, 8.958, 11.729], [9.065, 5.297, 10.832], [6.201, 9.312, 12.817], [1.194, 2.421, 5.381], [0.856, 8.887, 6.597], [7.746, 4.593, 10.238], [4.861, 2.137, 6.713], [2.404, 6.354, 6.454], [0.125, 1.775, 7.706], [9.752, 9.416, 10.45], [1.341, 10.381, 6.16], [5.27, 7.155, 8.33], [6.27, 3.005, 6.725], [5.158, 4.375, 8.574], [3.093, 3.814, 9.969], [1.729, 1.343, 11.385], [5.629, 6.763, 12.776], [3.773, 2.955, 5.806], [7.704, 4.504, 8.609], [7.776, 5.543, 14.632], [3.905, 4.958, 12.068], [3.962, 6.274, 6.085], [1.108, 8.76, 8.195], [2.387, 8.061, 10.357], [6.443, 4.4, 7.578], [5.823, 9.786, 6.629], [7.312, 9.922, 6.04], [7.39, 10.418, 10.604], [1.628, 7.661, 5.859], [5.48, 5.283, 12.163], [6.453, 2.65, 11.749], [0.986, 2.712, 8.686], [5.941, 8.342, 9.186], [6.418, 5.698, 6.586], [5.719, 9.681, 8.257], [2.681, 0.031, 11.42], [0.852, 8.853, 12.348], [4.353, 1.982, 8.265], [0.433, 1.247, 6.203], [5.031, 0.62, 6.155], [8.786, 10.09, 6.592], [10.163, 9.894, 11.96], [5.241, 8.354, 10.617], [3.609, 8.415, 12.632], [1.553, 7.498, 9.096], [9.752, 8.802, 6.33], [9.444, 0.815, 5.741], [1.853, 4.984, 5.764], [2.637, 4.124, 11.504], [0.094, 5.196, 10.311], [5.164, 8.217, 12.223], [2.349, 2.648, 12.167], [5.352, 2.455, 15.459], [7.279, 10.368, 12.23], [5.216, 2.573, 10.702], [0.121, 3.906, 9.334], [8.699, 10.322, 8.208], [7.569, 8.197, 9.33], [6.394, 5.332, 10.805], [6.124, 3.884, 12.861], [0.303, 6.623, 9.603], [1.534, 1.722, 9.83], [2.088, 3.343, 7.698], [1.254, 4.971, 11.43], [8.392, 9.587, 9.604], [4.442, 3.163, 9.376], [7.738, 3.094, 10.885], [6.732, 1.343, 12.624], [5.295, 6.881, 6.729], [3.596, 7.834, 20.366], [7.817, 0.855, 24.224], [7.489, 9.605, 22.411], [4.699, 6.134, 20.098], [7.316, 0.878, 18.803], [0.864, 7.886, 20.535], [10.258, 0.86, 24.174], [4.96, 9.611, 22.215], [0.849, 0.845, 20.543], [2.135, 4.39, 18.859], [1.126, 4.355, 22.7], [2.566, 4.354, 24.226], [5.007, 7.859, 24.173], [8.962, 6.105, 23.8], [6.173, 2.59, 18.657], [7.817, 4.355, 24.228], [2.239, 2.605, 22.412], [10.012, 2.58, 20.052], [7.354, 7.799, 18.895], [2.055, 10.084, 14.431], [7.316, 4.359, 18.862], [6.125, 0.851, 20.525], [2.567, 0.854, 24.226], [10.066, 8.961, 15.436], [2.261, 0.706, 16.86], [3.395, 9.623, 18.667], [7.489, 2.606, 22.413], [3.711, 6.104, 23.801], [3.712, 9.603, 23.8], [6.376, 4.356, 22.701], [10.13, 0.609, 16.486], [10.009, 6.094, 20.062], [10.059, 9.588, 20.105], [2.239, 9.605, 22.412], [3.399, 2.634, 18.454], [6.12, 7.859, 20.558], [4.996, 5.135, 15.047], [0.851, 4.357, 20.537], [0.899, 6.132, 18.648], [6.103, 4.361, 20.54], [7.11, 4.518, 16.812], [0.878, 2.631, 18.604], [4.72, 2.625, 20.094], [1.125, 0.855, 22.7], [8.963, 2.605, 23.802], [10.258, 4.36, 24.17], [10.212, 2.612, 22.216], [8.836, 7.85, 20.274], [7.817, 7.855, 24.225], [1.126, 7.855, 22.698], [8.962, 9.605, 23.8], [2.566, 7.853, 24.224], [10.21, 9.614, 22.214], [10.21, 6.114, 22.215], [4.766, 9.614, 20.115], [8.832, 0.825, 20.159], [6.233, 9.573, 18.636], [2.195, 7.897, 18.838], [2.239, 6.103, 22.411], [2.205, 0.86, 18.897], [6.376, 7.855, 22.7], [3.577, 4.389, 20.299], [6.376, 0.854, 22.699], [3.621, 0.916, 20.378], [7.489, 6.104, 22.414], [10.258, 7.86, 24.171], [3.42, 6.177, 18.415], [3.712, 2.604, 23.802], [4.961, 2.611, 22.217], [5.007, 4.359, 24.173], [5.007, 0.856, 24.172], [4.96, 6.114, 22.216], [3.436, 6.374, 15.982], [2.022, 5.242, 14.202], [6.325, 3.916, 15.139], [10.272, 6.316, 15.485], [8.684, 9.613, 16.483], [9.329, 2.392, 16.305], [8.774, 9.49, 18.369], [8.565, 5.977, 16.182], [8.167, 2.714, 14.98], [0.512, 2.8, 15.197], [8.854, 4.303, 20.187], [8.76, 9.979, 12.812], [8.668, 2.514, 18.256], [9.668, 4.292, 16.69], [2.188, 8.156, 16.685], [0.282, 0.899, 11.981], [3.215, 2.456, 16.028], [0.85, 4.666, 15.409], [7.776, 7.831, 16.591], [2.195, 4.503, 16.734], [0.877, 9.612, 18.589], [6.14, 6.139, 18.671], [1.362, 9.759, 15.978], [8.622, 6.113, 18.39], [7.607, 0.642, 16.618]]}, "run_times": ["melt and quench of 2 cells with the learned potential PET-MAD, 64 runs (169 atoms): 3,051 to 6,367 s each on 4 vCPUs (AMD EPYC).", "r²SCAN relaxation, 128 runs (169 atoms): 98 to 828 s each on 16 vCPUs (AMD EPYC, Intel Xeon).", "HSE06 single point, 3 runs (169 atoms): 492 to 898 s each on 16 vCPUs (AMD EPYC, Intel Xeon)."]}